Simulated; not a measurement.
{"fragment": "HF", "formula": "HF", "face": "CoAl(110)", "about": "Part of a network of reactions for the thermal atomic layer deposition of CoAl on itself. The slab was cut from the crystal at rev-vdW-DF2's lattice (a = 2.839 Å), and is 6.2 Å thick, with its lowest 50% of atoms held and Al and Co outermost. It's the face that NiAl and RhAl have lowest in rev-vdW-DF2, and its surface energy is 5% above that of CoAl's own lowest, (210), at the middle of the film's range of chemical potentials. In rev-vdW-DF2's tests of this slab with Cl, CO and an adatom, a finer k-mesh than the energies' moved an energy of adsorption by up to 0.02 eV (0.8%), a wider cell (where the site was the same) by 0.006 eV (0.3%), and more held layers by 0.04 eV (1.9%), where the percentages are of those energies' mean size. The clean slab has no moment in rev-vdW-DF2, but r²SCAN+rVV10 has a magnetic state that is 41 meV an atom lower, which isn't used.", "method": "Plane-wave PAW DFT. rev-vdW-DF2 made the structures and vibrations, from starts that learned potentials proposed, and r²SCAN+rVV10, optB88-vdW and RPBE are single points on those structures. optB88-vdW is close kin to rev-vdW-DF2, so their agreement shows little, and RPBE has no dispersion, so it binds large fragments too weakly. A star marks what is adsorbed. Each fragment is alone in its cell on a clean face, where a film that grows is crowded and rough. Energies are electronic, with no zero-point energy unless they say so. The slab is Al32Co32, with its lowest 32 atoms held, in a cell of 0.91 nm² by 22.5 Å, with a dipole correction. Its k-mesh is 2×2 shifted for structures and 3×3 shifted for energies, which are extrapolated from a Gaussian smearing of 0.2 eV. Each energy had a search for lower electronic states. rev-vdW-DF2's also tested for a magnet, and the other methods have spin only where it found one. Free molecules and solids were relaxed in rev-vdW-DF2 too, in cells and meshes of their own, and each method has one cutoff for them and the slab. Atoms count as bonded within 1.22 times the sum of their covalent radii plus 0.1 Å, and hollows of different stacking aren't told apart. Wavenumbers are with the slab held still, so by the reduced mass the stretch of a bond to one of its atoms is too low, by up to about half where that atom is much the lighter.", "search": "The learned potential PET-MAD relaxed 32 starts, which were made by docking it at random sites. It then tried 16 changes to the lowest. Another learned potential relaxed 48 more starts. DFT relaxed 5 of the proposed structures.", "known_errors": ["Against 9 binding energies of H, O and small molecules on Ru, Rh and Ir, derived from measurements, the mean absolute error was 0.33 eV (29% of the mean size) in rev-vdW-DF2, 0.49 (43%) in r²SCAN+rVV10, 0.33 (29%) in optB88-vdW and 0.29 (25%) in RPBE. In rev-vdW-DF2, all of them were too strong. RPBE's error is mostly that of NH₃ and two alkanes, which it binds too weakly or not at all. In rev-vdW-DF2, 7 differences between them of over 0.2 eV (0.61 on average) were 25% off, and 100% had the right sign. So rev-vdW-DF2 missed our pass mark (0.2 eV and 25%, with differences under 50% off and 85% right in sign). Trends between faces are barely tested. No measured case had a halogen, a precursor or a large ligand, or was on Mo or a compound.", "A random 75 early fragments were searched again, about three times as hard and from another seed. In rev-vdW-DF2 that found a state over 0.1 eV lower (3% of a mean formation energy) in 6 of them, by at most 0.8 eV. The larger ones among them had had about 50 to 65 starts on PET-MAD, where later ones have 112."], "first_starts_that_became_something_else_on_PET-MAD": {"F* + H*": 3}, "adsorption_energy_eV": {"reaction": "HF(g) → HF*", "rev-vdW-DF2": -0.25, "r²SCAN+rVV10": -0.25, "optB88-vdW": -0.26, "RPBE": -0.11, "range": "0.15 eV, 69% of their mean size (0.01 eV without RPBE)", "signs": "agree"}, "desorption": {"about": "Whole, by detailed balance with an ideal gas, assuming that every collision sticks with no barrier, on 15 sites a nm². It may react sooner. The adsorbate's atoms vibrate harmonically on a rigid slab, with imaginary modes and those under 50 cm⁻¹ raised to that, which understates the entropy of what is loosely bound.", "°C": [200, 300, 400], "rev-vdW-DF2_zero_point_change_on_adsorbing_eV": 0.02, "free_energy_of_adsorption_at_10_Pa_eV": {"rev-vdW-DF2": [0.68, 0.86, 1.05], "r²SCAN+rVV10": [0.67, 0.85, 1.04], "optB88-vdW": [0.66, 0.85, 1.03], "RPBE": [0.82, 1.0, 1.19]}, "log10_rate_constant_per_s": {"rev-vdW-DF2": [11.5, 11.8, 12.0], "r²SCAN+rVV10": [11.4, 11.7, 12.0], "optB88-vdW": [11.3, 11.7, 11.9], "RPBE": [13.0, 13.0, 13.1], "range": [1.7, 1.3, 1.2], "range_without_RPBE": [0.2, 0.1, 0.1]}}, "in_rev-vdW-DF2": {"bonded": "no bond to the slab", "bonds_to_the_slab_Å": "none, and the nearest contact is 2.56 Å", "own_bonds_Å": {"F1–H2": 0.96}, "bader_charge_e": -0.12, "bader_charges_e": {"F1": -0.73, "H2": 0.61}, "work_function_eV": {"clean": 5.0, "with_it": 5.68}, "largest_move_of_a_slab_atom_Å": 0.02, "wavenumbers_cm-1": "26 33 92 311 411 3407", "structure_Å": "F1 0.00 0.00 2.92; H2 0.01 0.01 1.97"}, "run_times": ["a search for a fragment's poses with the learned potential PET-MAD (66 atoms): 100 s on 16 vCPUs (Intel Xeon).", "relaxations with a learned potential, and not DFT (66 atoms): 10 s on one shared H100.", "rev-vdW-DF2 relaxation of a slab, 6 runs (64 to 66 atoms): 17 to 311 s each on 16 vCPUs (AMD EPYC, Intel Xeon).", "rev-vdW-DF2 single point on a slab, with a search for lower electronic states, 3 runs (64 to 66 atoms): 11 to 213 s each on 16 vCPUs (AMD EPYC).", "r²SCAN+rVV10 single point on a slab, with a search for lower electronic states, 2 runs (64 to 66 atoms): 61 to 62 s each on 16 vCPUs (AMD EPYC).", "optB88-vdW single point on a slab, with a search for lower electronic states, 2 runs (64 to 66 atoms): 23 to 33 s each on 16 vCPUs (AMD EPYC).", "RPBE single point on a slab, with a search for lower electronic states, 2 runs (64 to 66 atoms): 15 to 35 s each on 16 vCPUs (AMD EPYC, Intel Xeon).", "rev-vdW-DF2 force constants of an adsorbate by finite differences in the DFT code (66 atoms): 93 s on 16 vCPUs (AMD EPYC)."]}